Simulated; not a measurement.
{"formula": "Ga4SnS7", "space_group": "Pc", "property": "relaxed structure and ground state", "method": {"name": "PBEsol", "program": "dft", "in_general": "The crystal is relaxed with density functional theory in a plane-wave PAW code, using PBEsol, a GGA functional, with spin. DFT starts from a learned potential's guess (PET-MAD or PET-OMat) where that lies near the starting structure, and from the starting structure too where the guess goes far. A few collinear magnetic orders are tried wherever a moment survives, and the relaxation keeps the starting symmetry unless such an order lowers it. All this is at 0 K, for perfectly ordered crystals, without zero-point energy, spin–orbit coupling, a Hubbard U or long-range dispersion forces."}, "values": {"volume_Å3_per_atom": 22.76, "density_g_per_cm3": 3.78, "formation_energy_eV_per_atom": -0.662, "band_gap_eV": 2.24, "least_direct_gap_eV": 2.48, "magnetic_order": "none"}, "structure": {"cell": {"a": 7.232, "b": 6.354, "c": 12.407, "beta": 106.64}, "sites": [["Ga", "2a", 0, 0.0613, 0], ["Ga", "2a", 0.2509, 0.4244, 0.5074], ["Ga", "2a", 0.3726, 0.2466, 0.2421], ["Ga", "2a", 0.5049, 0.0726, 0.0021], ["Sn", "2a", 0.8451, 0.3747, 0.1963], ["S", "2a", 0.0911, 0.0636, 0.1931], ["S", "2a", 0.2142, 0.2433, 0.9254], ["S", "2a", 0.378, 0.4162, 0.6934], ["S", "2a", 0.4846, 0.2663, 0.4375], ["S", "2a", 0.6079, 0.0561, 0.1949], ["S", "2a", 0.7318, 0.2667, 0.9558], ["S", "2a", 0.9585, 0.2733, 0.4355]], "relaxed_in": "PBEsol", "starting_structure": "a measured one from the Crystallography Open Database", "before_relaxation": {"space_group": "Pc", "cell": {"a": 7.269, "b": 6.361, "c": 12.408, "beta": 106.56}, "sites": [["Ga", "2a", 0, 0.0627, 0], ["Ga", "2a", 0.2514, 0.4225, 0.5097], ["Ga", "2a", 0.3738, 0.2488, 0.2437], ["Ga", "2a", 0.5075, 0.0757, 0.0021], ["Sn", "2a", 0.8498, 0.3801, 0.1976], ["S", "2a", 0.0915, 0.0692, 0.1931], ["S", "2a", 0.2169, 0.2449, 0.9285], ["S", "2a", 0.368, 0.4135, 0.6951], ["S", "2a", 0.4828, 0.2634, 0.4391], ["S", "2a", 0.6094, 0.0647, 0.1948], ["S", "2a", 0.7327, 0.2652, 0.9536], ["S", "2a", 0.9613, 0.2716, 0.4375]]}}, "measured": ["Measured at an unlisted temperature: a = 7.269 Å, b = 6.361 Å, c = 12.408 Å and β = 106.56° (Luo et al., Chemistry of Materials, 2014; COD 4001920). The relaxed volume is 0.7% smaller. In the measured cell, the relaxed fractional coordinates put every atom within 0.09 Å of its measured place."], "notes_on_the_results": {"notes": ["Relaxed Ga₄SnS₇: space group Pc, 24 atoms in the primitive cell, 22.76 Å³ per atom, 3.78 g/cm³", "Neighbours: Ga1, Ga2, Ga3 and Ga4 have 4 S at 2.23 to 2.34 Å [GaS₄ tetrahedron, angles 102 to 120°]. Sn has 4 S at 2.65 to 2.94 Å [SnS₄, all to one side, with angles of 79, 80, 82 and 154°]. S1, S5, S6 and S7 have 2 Ga at 2.25 to 2.30 Å (101 to 105° apart) and 1 Sn at 2.65 to 2.94 Å. S2 and S4 have 3 Ga at 2.29 to 2.34 Å. S3 has 2 Ga at 2.23 Å (103° apart). The shortest Ga–Sn distance is 3.49 Å and Ga–Ga 3.49 Å.", "Formation energy: −0.662 eV per atom, from α-Ga (space group Cmce), white Sn (space group I4_1/amd; PBEsol puts this form 26 meV per atom lower than grey Sn) and orthorhombic S₈ (space group Fddd).", "Magnetism: no moments survive from a start with parallel spins.", "Band gap (PBEsol): 2.24 eV, indirect, from the zone-boundary point k = (0.5, 0, 0) to Γ. The least direct gap is 2.48 eV, at Γ. Here k is in the reciprocal axes of the conventional cell."]}, "run_times": {"this_calculation": ["The learned potential PET-MAD, first guess at the structure, which DFT may not use (24 atoms): 11 s on 4 vCPUs (AMD EPYC).", "PBEsol single point (24 atoms, 24 k-points, spin-polarised): 29 s on 4 vCPUs (AMD EPYC).", "PBEsol single point (24 atoms, 72 k-points): 15 s on 16 vCPUs (AMD EPYC).", "PBEsol relaxation (24 atoms, 24 k-points, 6 steps): 19 s on 16 vCPUs (AMD EPYC).", "PBEsol single point with band energies (24 atoms, 24 k-points, bands at 70 k-points): 17 s on 16 vCPUs (AMD EPYC).", "PBEsol single point with band energies (24 atoms, 24 k-points, bands at 20 k-points): 25 s on 4 vCPUs (AMD EPYC).", "Together these used 18 vCPU-minutes."]}}